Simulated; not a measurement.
{"formula": "KIO3", "space_group": "R3c", "property": "orbital make-up of the electronic states", "method": {"name": "r²SCAN, with Löwdin's projections of the states", "program": "our DFT code", "known_error": "In our tests on 61 crystals, our DFT code and VASP agreed within 0.05 eV on a centre and 1 point on a share nine times in ten, but another choice of orbitals often changes a share by 10 to 60% of itself, and typically moves a centre by 0.1 eV, or by 0.3 for an early metal's d and 0.7 for a metal's p."}, "notes": ["Our DFT code projects the states on free atoms' orbitals, made orthogonal by Löwdin's method, and our own script averages over energy, so counts and shares are approximate.", "A shell's centre is the mean energy of the middle 80% of its filled states, over all its element's atoms, and its marks are the means around their 10% and 90% points. Its count includes its share of the bonds, so a formally empty shell has one too.", "What a shell has below the lowest energy that is counted, as in the 2s bands of N, O and F, is left out, so its count can be short.", "Energies are from the valence-band top, and states are counted down to −12 eV, or −17 for K 3p. A shell may have gaps between its marks, so its centre is a mean and needn't be a level. Weight in a distant band can pull a mark far out, and the centre too.", "The shares of the highest filled and the lowest empty state are means over any states that are degenerate with them. Those within 0.3 eV can differ, since a flatter band nearby can outweigh that state.", "The rest of the states lies in shells that aren't named, such as most elements' outer s, or in no orbital, as between the atoms. Most metals' empty p shells aren't projected on, so their neighbours' counts and shares take in part of that weight.", "These states are calculated without spin–orbit coupling, which would split I 5p.", "The remaining notes are on the crystal's structure and ground state.", "The gap in r²SCAN is typically 20 to 30% too narrow, by our tests.", "With spin–orbit coupling a gap in r²SCAN is usually too narrow, so it needn't be nearer the real one than the gap without."], "structure": {"cell": {"a": 6.295, "c": 15.536}, "sites": [["K", "6a", 0, 0, 0], ["I", "6a", 0, 0, 0.2496], ["O", "18b", 0.047, 0.4632, 0.4711]], "relaxed_in": "r²SCAN", "starting_structure": "a calculated one from the Materials Project"}, "values": {"filled_shells": {"K 3p": {"electrons_per_atom": 6.0, "centre_eV": -11.76, "lower_mark_eV": -11.8, "upper_mark_eV": -11.7}, "I 5p": {"electrons_per_atom": 2.2, "centre_eV": -5.09, "lower_mark_eV": -7.4, "upper_mark_eV": -2.4}, "O 2p": {"electrons_per_atom": 5.0, "centre_eV": -2.29, "lower_mark_eV": -5.6, "upper_mark_eV": -0.9}}, "shares_within_0.3_eV_of_the_valence_band_top_percent": {"O 2p": 70, "I 5p": 16, "the rest": 14}, "shares_within_0.3_eV_of_the_conduction_band_bottom_percent": {"I 5p": 58, "O 2p": 27, "the rest": 15}, "shares_of_the_highest_filled_state_percent": {"O 2p": 63, "I 5p": 22, "the rest": 16}, "shares_of_the_lowest_empty_state_percent": {"I 5p": 59, "O 2p": 26, "the rest": 15}}, "ground_state": {"method": "r²SCAN", "program": "our DFT code", "energy_above_hull_meV_per_atom": 0, "magnetic_order": "none"}, "notes_on_the_results": {"notes": ["The highest energy at which K 3p holds most of the states is −11.61 eV, with no empty range between that and the next filled states."]}, "run_times": {"this_property": ["Our DFT code, r²SCAN single point with density of states (10 atoms, 5×5×5 k-mesh, 11×11×11 k-mesh for the density of states): 12 s on 16 vCPUs (AMD EPYC)."]}}